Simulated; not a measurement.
{"formula": "Cu7Ag", "space_group": "Cmmm", "property": "Bader charges", "method": {"name": "r²SCAN, with Bader's analysis of the density", "program": "our DFT code", "known_error": "In our tests on over 100 crystals, our DFT code's and VASP's mean charges of an element differed by 0.01 e in the median, and by about 0.3 e at most, in perchlorates, where our DFT code's match a calculation with all the electrons."}, "notes": ["A Bader charge is not an oxidation state: in a salt it's usually smaller, and in an alloy it also counts how the atoms share the space.", "Our own script averages the atoms' charges, and gives any maximum of the density on a bond between two like atoms of a non-metal or metalloid to those atoms.", "Electrons between the atoms, as in an electride, count as an atom's unless the density has a maximum there."], "structure": {"cell": {"a": 5.184, "b": 7.229, "c": 5.215}, "sites": [["Cu", "2a", 0, 0, 0], ["Cu", "2b", 0.5, 0, 0], ["Cu", "2c", 0.5, 0, 0.5], ["Cu", "8m", 0.25, 0.25, 0.239], ["Ag", "2d", 0, 0, 0.5]], "relaxed_in": "r²SCAN", "starting_structure": "a calculated one from the Open Quantum Materials Database"}, "values": {"mean_charges_e": {"Cu": 0.03, "Ag": -0.18}, "mean_basin_volumes_Å3": {"Cu": 11.8, "Ag": 15.2}}, "ground_state": {"method": "r²SCAN", "program": "our DFT code", "energy_above_hull_meV_per_atom": 64, "magnetic_order": "none"}, "notes_on_the_results": {"notes": ["The remaining notes are on the crystal's structure and ground state.", "Another structure of this formula, one from OQMD in space group Pmmm, lies 13 meV per atom below the crystal."]}, "run_times": {"this_property": ["Our DFT code, r²SCAN single point with Bader charges (8 atoms, 1,008 k-points): 36 s on 4 vCPUs (AMD EPYC)."]}}